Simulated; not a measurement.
{"formula": "UO3", "space_group": "Pm-3m", "property": "relaxed structure and formation energy", "method": {"name": "r²SCAN", "program": "dft", "known_error": "On compounds of Pa to Cm in our tests, with or without rVV10, it missed over 50 measured formation enthalpies by 0.07 to 0.08 eV per atom and 147 volumes by 2.2% on average."}, "notes": ["The values with spin–orbit coupling rest on a further run, with no atom moved. All the others leave it out. With Pa to Cm we haven't tested the coupling's effect on the formation energy against measurement, and it can differ much between functionals and between programs.", "The hull is built from a list of measured and predicted phases of these elements, in the same method. Most of those were relaxed by a learned potential and then loosely by DFT, which in a few left the potential's cell as it was.", "In our tests the cohesive energies of Th to Cm missed by up to 1 eV per atom.", "The formation energy is relative to α-U and O₂ molecules.", "A real form can lie above another if it is made at high pressure or temperature. DFT can also misrank two forms, as r²SCAN puts rutile above anatase, and hcp Co above bcc.", "Uranium has no stable isotope, so this crystal is radioactive.", "Where empty 5f levels set the gap, that in r²SCAN can be far narrower than a hybrid functional's, and we haven't tested it against measurement.", "With spin–orbit coupling a gap in r²SCAN is usually too narrow, so it needn't be nearer the real one than the gap without."], "caution": "Some of these results are doubtful; see the notes after them.", "structure": {"cell": {"a": 4.14}, "sites": [["U", "1a", 0, 0, 0], ["O", "3d", 0.5, 0, 0]], "relaxed_in": "r²SCAN", "before_relaxation": {"source": "a measured one from the Crystallography Open Database", "space_group": "Pm-3m", "cell": {"a": 4.165}, "sites": [["U", "1a", 0, 0, 0], ["O", "3d", 0.5, 0, 0]]}}, "values": {"formation_energy_eV_per_atom": -3.221, "energy_above_hull_meV_per_atom": 19, "cohesive_energy_eV_per_atom": 6.72, "band_gap_eV": 1.84, "gap_is_direct": false, "least_direct_gap_eV": 2.02, "density_g_per_cm3": 6.69, "volume_Å3_per_atom": 17.74, "magnetic_order": "none", "formation_energy_with_spin_orbit_eV_per_atom": -3.282, "band_gap_with_spin_orbit_eV": 1.0, "least_direct_gap_with_spin_orbit_eV": 1.5, "dimensions_of_bonding": 3, "is_polar": false, "nearest_neighbours_Å": {"U–O": 2.07}, "neighbours": {"U": "6 O at 2.07 Å [UO₆ octahedron]", "O": "2 U at 2.07 Å (180° apart)"}, "lowest_mixture_of_other_formulas": [{"formula": "U3O8", "space_group": "Cmcm", "share_of_atoms": 0.917, "formation_energy_eV_per_atom": -3.439}, {"formula": "O2", "space_group": "C2/m", "share_of_atoms": 0.083, "formation_energy_eV_per_atom": -0.028, "structure_is_from": "the Materials Project"}], "energy_above_that_mixture_meV_per_atom": -65}, "measured": ["Measured at an unlisted temperature: a = 4.165 Å (Polyhedron 7, 243, 1988; COD 1540845). The relaxed volume is 1.8% smaller.", "Measured: band gap 2.17 eV (experimental value quoted from Idriss).", "Measured on UO3 (P21): band gap 2.17 eV (experimental value quoted from Idriss).", "Measured: density 6.67 g/cm³ (δ, X-ray).", "Measured: density 6.7 g/cm³ (δ, cubic).", "Measured: formation enthalpy -1213.5 kJ/mol (δ, ReO3 structure, 298 K).", "Measured: formation enthalpy -290 kcal/mol, or -3.14 eV/atom (δ, 298 K, solution calorimetry).", "Measured: formation enthalpy -1214.2 kJ/mol (δ, 298 K).", "Measured: volume 17.82 Å³/atom (diffraction).", "Measured: volume 18.06 Å³/atom (diffraction)."], "notes_on_the_results": {"notes": ["A learned potential took the relaxation's first steps, and DFT finished it. Its relaxation looked for no distortion of lower symmetry, except any that an order of spins or orbitals brings. A separate calculation of its harmonic phonons, in the same method, gave an imaginary mode. That may mean that the crystal would distort at 0 K. These values are for the structure as given.", "Through its 6 O, U shares corners with 6 U (U–O–U 180°).", "The crystal lies 19 meV per atom above another structure of this formula, one from our own calculations in space group I4/mmm. That structure has a formation energy of −3.240 eV per atom and 18.2 Å³ per atom, and is listed with 8 atoms in its primitive cell. On its own mesh of k-points, that structure's gap is 2.1 eV in r²SCAN.", "The relaxed crystal is itself among the listed phases, one from the Materials Project, and the Materials Project or the COD lists a sample in its space group.", "No moments survive from a start with parallel spins.", "The band gap is indirect, from Γ to R. The least direct gap lies at Γ."]}, "run_times": {"relaxation_and_ground_state": ["r²SCAN single point, 3 runs (4 atoms): from 2 s (5×5×5 k-mesh) to 6 s (128 k-points, spin-polarised) on 4 vCPUs (AMD EPYC), summing to 12 s.", "r²SCAN relaxation (4 atoms, 128 k-points, 4 steps): 5 s on 4 vCPUs (AMD EPYC).", "r²SCAN single point with band energies, 2 runs (4 atoms, 128 k-points): 2 s (bands at 4 k-points) and 4 s (bands at 49 k-points) on 4 vCPUs (AMD EPYC).", "r²SCAN+SOC single point with band energies, 2 runs (4 atoms, 5×5×5 k-mesh): 9 s (bands at 10 k-points) and 18 s (with a search for the band edges over many further k-points) on 4 vCPUs (AMD EPYC).", "Together these used 3.3 vCPU-minutes."]}}